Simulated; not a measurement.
{"title": "A matched pair for the selective deposition of HfO₂: Hf(NEtMe)₄, with hexyne as the inhibitor, on Cu(111) and on SiO₂", "precursor": "Hf(NEtMe)₄ [tetrakis(ethylmethylamido)hafnium]", "inhibitor": "hexyne [3-hexyne]", "co-reactant": "H₂O [water]", "series": ["Selective deposition: each precursor, after hexyne [3-hexyne], on two surfaces. The first is bare Cu(111), and the second is amorphous SiO₂ with 4.1 OH per nm²", "Selective deposition: Hf(NEtMe)₄ [tetrakis(ethylmethylamido)hafnium], after each inhibitor, on two surfaces. The first is bare Cu(111), and the second is amorphous SiO₂ with 4.1 OH per nm²"], "method": "Plane-wave PAW DFT, on periodic slabs. Learned potentials quenched any glass and proposed the poses and paths, and r²SCAN+rVV10 refined the lowest, so it gives the structures, bond lengths and charges. The other functionals' energies are single points on those structures, with hybrids only where the slab has a gap. A lower pose or path may exist, and only a few sorts of first reaction were searched. On a layer those were up to three sorts at what is left of the surface, and one attack on the inhibitor.", "known_errors": "Such calculations failed our test of whether they predict a measured selectivity. A kinetic rule, which we fixed beforehand, turned their energies into a call of growth on one surface, on the other, or with no selectivity. It was right for 22 of 50 published cases (44%), where always saying “no selectivity” is right for 25. Of the 25 selective cases it got 6 and had 3 backwards, and it called 9 of the other 25 selective. Where all the functionals agreed it was right for 19 of 38. On 24 further cases it got 11, as does that same guess. This tests the slabs, the energies and that rule together, and says nothing of any one energy's accuracy. The simpler comparisons of rates that are given here weren't tested themselves, and neither they nor the methods' agreement should be read as a forecast of whether or where a film grows. Each surface is one small, ideal patch, which is taken to stay as it is. A rate is that of the most reactive site that was found, however scarce, so a face with few such sites can seem as reactive as one with many. Steps, grain boundaries, dirt, later reactions, the precursor's decomposition in the gas and the growth of nuclei are left out, so a ratio of first steps' rates isn't a film's selectivity. This method's transition states missed our check against measurements: r²SCAN+rVV10 put 18 of 19, mostly of small molecules on silicon and metals, lower against the gas than experiments do, and was off by 0.38 eV on average (76% of their mean size, or 3.7 decades in a rate at 250 °C), and rev-vdW-DF2 by 0.30 eV (59%). A second check judged r²SCAN+rVV10's mean errors by pass marks that we fixed beforehand. Its measurements are mostly of small molecules, and its desorptions mostly of weakly bound ones, near 200 K. The 55 free-energy barriers to desorption from metals were 22% off, mostly too high, which passes, but is no better than guessing one value for all (rev-vdW-DF2 was 30% off, mostly too low, and misses). Without Au and Ag r²SCAN+rVV10's error is 32%, which would miss. The 31 on bare oxides and graphite were 18% off, which passes (rev-vdW-DF2 was 29% off, and misses). The 20 prefactors of desorption were 1.5 decades off, mostly too high, which only just passes, but is no better than guessing one value for all. The 16 free-energy barriers to a first reaction on metals were 26% off, mostly too low, which misses (rev-vdW-DF2 was 26% off, mostly too low, and misses). The 14 free-energy barriers to a layer's decomposition on metals were 51% off, mostly too high, which misses, and is no better than guessing one value for all (rev-vdW-DF2 was 50% off, and misses). The worst was four times too high, in a perfect layer that left its fragments no free site, and 3 more layers gave no value. The 10 chances that a precursor reacts at a collision were 4.2 decades off, too high in 8, which misses, and is no better than guessing one value for all (rev-vdW-DF2 was 4.0 decades off, too high in 8, and misses). About half of those references are our estimates from the dose that saturates a face, whereas the calculation is for its best site. The 12 chances that H₂ or CH₄ reacts at a collision with a metal were 1.6 decades off, too high in 12, which passes (rev-vdW-DF2 was 1.0 decades off, too high in 10, and passes). The 43 full layers' densities were 27% off, which misses. On metals the outcome was right for 42 of 43 molecules that react on heating, and 18 of 27 that leave whole, which misses. Another 5 of its slowest cases hadn't ended. No rate was checked for a precursor of Mo, Ru or Hf, on a native oxide, or for any precursor on a layer. The SiO₂ slab isn't in its lowest form. The values here count from the slab as it was prepared, unless they say otherwise.", "definitions": "Energies are electronic ones, in eV, with no zero-point term. A binding energy, a top and a reaction energy count from the surface and the molecule apart, and are negative where they lie lower. A reaction's top is its highest saddle, or what stands in for one, and its products may lie higher still. Its barrier is that top above the whole molecule's bound state, as it's given. No barrier was searched between that state and the gas or a path's start, so the desorption barrier is taken as the binding's size. A reaction's values are those of the site where its path was followed, and its product may lie lower at another. A table of the fastest reaction's rates takes each method's own fastest at each temperature. But on a layer each reaction's way in from the gas was followed too, and gives the top where it's the harder step. A layer's loss counts from the intact layer, with any co-reactant apart. It's that of one of the better-held molecules, so a weaker one may go sooner, and the last ones later. A method that has no value for it is given r²SCAN+rVV10's in the fates. Those and the uptakes are a freshly dosed layer's, before any co-reactant. A star marks what is bound to the surface, and ·H a molecule or ligand that has taken up a hydrogen.", "rates": {"about": "Rates are by transition-state theory, from each named method's energies on r²SCAN+rVV10's structures, with a value for each temperature. The spread is the range of the methods' logarithms. rev-vdW-DF2 and optB88-vdW are close kin, so their agreement shows little. Gases are ideal, with their translation, rigid rotation, symmetry number and spin. Calculated vibrations are r²SCAN+rVV10's harmonic ones, of the whole molecule and of the surface's light atoms that it engages. A small imaginary one counts as real, and any under 50 cm⁻¹ is raised to that. Estimated vibrations come from a rule of ours, which turns a gas's rigid motions into soft vibrations and is fitted to calculated ones, so their prefactors are only typical ones. On 919 calculated states, most of them outside that fit, it misses the free energy's thermal part by 12% on average (about 13-fold in a rate at 280 °C), and by far more with bulky ligands, so it's shifted to match a like calculated state where there is one. For a bulky precursor that is bonded or reacting on an insulator's layer, that shift instead comes from fits of ours to how tightly its structure is held, made on about 4,000 calculated states. With each face left out in turn, they miss those states' thermal part by 5% on average (about threefold in a rate at 250 °C). They're less sure in the most crowded states, and at a top that is no saddle. On a conductor's layer the same fits are used, and are less sure, since they were made on insulators. They're corrected there by half of their mean miss on the clean face, for that precursor or else for others. Every site is taken to cover 0.2 nm², to match the calculated one, to ignore its neighbours and to trap each molecule that strikes it while it's empty. Desorption follows from that by detailed balance. “At once” marks a constant over kT/h, about 10¹³ s⁻¹, where this theory fails and no spread is given. A reaction's rate is how fast an unreacted site is converted for good, if that were its only reaction. A product can fall back until its by-product leaves, or until a further step uses it up, which is assumed to take a second. Only the time that a site spends unreacted is counted, so a rate can exceed that step's. A reaction with no barrier, whose product lies below the bound molecule, is taken straight from the gas, with no wait as that molecule, so its rate is an upper limit. A layer's group that leaves as a molecule counts as lost only once it's in the gas. An H atom that splits off an arriving molecule on a metal is assumed not to return. The rate includes the wait for a molecule, so it can't exceed the collisions, and methods that all reach that limit may still differ on the barrier. Tunnelling, other conformers and a weakly bound molecule's free gliding are left out, so the spread isn't the whole error. These are single steps on an ideal face, and not rates of growth.", "celsius": [150, 250, 350], "pressures_Pa": {"precursor": 10, "inhibitor": 100, "co-reactant": 100}}, "surfaces": {"Cu(111)": {"is": "bare Cu(111)", "work_function_eV": {"r²SCAN+rVV10": 4.94}}, "SiO₂": {"is": "amorphous SiO₂ with 4.1 OH per nm²", "note": "This is one patch of 1.5 nm² of one glass, whose sites differ from each other and from other patches'. It has strained small rings, and hollows about 5 Å deep.", "slab's_band_edges_from_the_vacuum_eV": {"r²SCAN+rVV10": {"highest_filled": -8.15, "lowest_empty": -1.93}, "HSE06-D3(BJ)": {"highest_filled": -9.09, "lowest_empty": -1.75}}}}, "precursor_on_the_clean_surfaces": {"Cu(111)": {"cell": "1.48 nm², 108 atoms before the gas, 3×3 k-points and 510 eV", "whole_molecule": {"shortest_distances_Å": {"its Hf to the face's Cu": 3.02, "its N to the face's Cu": 2.22}, "its_most_stretched_bond": "Hf–N, by 4%", "bader_charge_of_the_bound_molecule_e": 0.11, "binding_energy_eV": {"r²SCAN+rVV10": -1.93, "rev-vdW-DF2": -1.32, "optB88-vdW": -1.54, "spread": "0.61 eV (32%)"}, "vibrations": "calculated", "desorption": {"log10_prefactor_per_second_at_250_C": 21.7, "log10_rate_constant_per_second": {"r²SCAN+rVV10": [-0.3, 3.9, 6.7], "rev-vdW-DF2": [6.9, 9.7, 11.6], "optB88-vdW": [4.3, 7.7, 9.9], "spread": [7.2, 5.8, 4.9]}}}, "fastest_reaction_by_r²SCAN+rVV10_at_250_C": {"equation": "Hf(NEtMe)₄ → C₁₂H₃₁HfN₄* + H*, by C–H scission", "doubts": ["Some of these results are doubtful; see the notes after them."], "sort": "scission of one of its C–H bonds", "lengths_at_its_top_Å": {"C–H, parting": 1.64}, "bader_charge_of_the_gas's_atoms_at_its_end_e": 0.3, "barrier_eV": {"r²SCAN+rVV10": 0.6, "rev-vdW-DF2": 0.56, "optB88-vdW": 0.61, "spread": "0.05 eV (8%)"}, "top_eV": {"r²SCAN+rVV10": -1.33, "rev-vdW-DF2": -0.76, "optB88-vdW": -0.93, "spread": "0.57 eV (43%)"}, "reaction_energy_eV": {"r²SCAN+rVV10": -1.64, "rev-vdW-DF2": -1.05, "optB88-vdW": -1.23, "spread": "0.59 eV (36%)"}, "vibrations": "calculated and estimated", "log10_prefactor_per_second_at_250_C": 13.6, "notes_on_the_results": {"doubts": ["By r²SCAN+rVV10 at 250 °C its H could return within a second, so its rate holds only if that H is carried off."]}}, "log10_rate_of_the_fastest_reaction_per_site_per_second": {"r²SCAN+rVV10": [4.1, 4.1, 4.0], "rev-vdW-DF2": [4.1, 3.6, 2.6], "optB88-vdW": [4.1, 4.0, 3.7], "spread": [0.0, 0.5, 1.4]}, "other_reactions": [{"equation": "Hf(NEtMe)₄ → Hf(NEtMe)₃* + NEtMe*", "doubts": ["Some of these results are doubtful; see the notes after them."], "r²SCAN+rVV10": {"top_eV": -1.52, "reaction_energy_eV": -2.09}, "notes_on_the_results": {"doubts": ["At 250 °C its product mostly falls back.", "Its reaction energy is that of a lower form of the product, to which no way was calculated."]}}]}, "SiO₂": {"cell": "1.45 nm², 101 atoms before the gas, 1×1 k-points and 540 eV", "whole_molecule": {"shortest_distances_Å": {"its N to the face's Si": 1.88, "its Hf to the face's O": 2.26, "its N to the face's H": 1.71}, "its_most_stretched_bond": "Hf–N, by 10%", "bader_charge_of_the_bound_molecule_e": 0.15, "binding_energy_eV": {"r²SCAN+rVV10": -1.71, "rev-vdW-DF2": -1.52, "optB88-vdW": -1.96, "HSE06-D3(BJ)": -1.72, "ωB97M-V": -1.78, "spread": "0.44 eV (26%)"}, "vibrations": "calculated", "desorption": {"log10_prefactor_per_second_at_250_C": 22.7, "log10_rate_constant_per_second": {"r²SCAN+rVV10": [4.2, 7.7, 10.1], "rev-vdW-DF2": [6.4, 9.5, 11.6], "optB88-vdW": [1.2, 5.3, 8.1], "HSE06-D3(BJ)": [4.0, 7.6, 10.0], "ωB97M-V": [3.2, 7.0, 9.5], "spread": [5.2, 4.2, 3.5]}}}, "fastest_reaction_by_r²SCAN+rVV10_at_250_C": {"equation": "O–H* + Hf(NEtMe)₄ → O–Hf(NEtMe)₃* + HNEtMe, with further changes of bonds", "doubts": ["Some of these results are doubtful; see the notes after them."], "sort": "exchange of its NEtMe with the face's O–H", "reaction_energy_with_the_by_product_in_the_gas_eV": {"r²SCAN+rVV10": -2.05, "rev-vdW-DF2": -2.0, "optB88-vdW": -2.23, "HSE06-D3(BJ)": -2.17, "ωB97M-V": -2.01, "spread": "0.23 eV (11%)"}, "desorption_barrier_of_the_by_product_eV": {"r²SCAN+rVV10": 1.4, "rev-vdW-DF2": 1.27, "optB88-vdW": 1.49, "HSE06-D3(BJ)": 1.35, "ωB97M-V": 1.51, "spread": "0.24 eV (17%)"}, "vibrations": "calculated", "notes_on_the_results": {"doubts": ["No barrier was found on the path to its product, so its rate is an upper limit.", "Bonds other than its own changed too, and the energies include that."]}}, "log10_rate_of_the_fastest_reaction_per_site_per_second": {"r²SCAN+rVV10": [4.1, 4.1, 4.0], "rev-vdW-DF2": [4.1, 4.1, 4.0], "optB88-vdW": [4.1, 4.1, 4.0], "HSE06-D3(BJ)": [4.1, 4.1, 4.0], "ωB97M-V": [4.1, 4.1, 4.0], "spread": [0.0, 0.0, 0.0]}}}, "inhibitor_on_the_clean_surfaces": {"Cu(111)": {"cell": "0.88 nm², 64 atoms before the gas, 4×4 k-points and 510 eV", "whole_molecule": {"shortest_distances_Å": {"its C to the face's Cu": 2.06}, "its_most_stretched_bond": "C–C, by 14%", "bader_charge_of_the_bound_molecule_e": -0.64, "binding_energy_eV": {"r²SCAN+rVV10": -1.9, "rev-vdW-DF2": -1.41, "optB88-vdW": -1.36, "spread": "0.54 eV (28%)"}, "vibrations": "calculated", "desorption": {"log10_prefactor_per_second_at_250_C": 18.7, "log10_rate_constant_per_second": {"r²SCAN+rVV10": [-3.5, 0.7, 3.6], "rev-vdW-DF2": [2.3, 5.4, 7.5], "optB88-vdW": [3.0, 6.0, 8.0], "spread": [6.5, 5.3, 4.4]}}}, "fastest_reaction_by_r²SCAN+rVV10_at_250_C": {"equation": "hexyne → C₆H₉* + H*, by C–H scission", "doubts": ["Some of these results are doubtful; see the notes after them."], "sort": "scission of one of its C–H bonds", "lengths_at_its_top_Å": {"C–H, parting": 1.68}, "bader_charge_of_the_gas's_atoms_at_its_end_e": -0.85, "barrier_eV": {"r²SCAN+rVV10": 1.2, "rev-vdW-DF2": 1.21, "optB88-vdW": 1.3, "spread": "0.10 eV (8%)"}, "top_eV": {"r²SCAN+rVV10": -0.71, "rev-vdW-DF2": -0.2, "optB88-vdW": -0.06, "spread": "0.65 eV (92%)"}, "reaction_energy_eV": {"r²SCAN+rVV10": -1.31, "rev-vdW-DF2": -0.74, "optB88-vdW": -0.63, "spread": "0.68 eV (52%)"}, "vibrations": "calculated", "log10_prefactor_per_second_at_250_C": 13.7, "notes_on_the_results": {"doubts": ["By r²SCAN+rVV10 at 250 °C its H could return within a second, so its rate holds only if that H is carried off.", "Its reaction energy is that of a lower form of the product, to which no way was calculated."]}}, "log10_rate_of_the_fastest_reaction_per_site_per_second": {"r²SCAN+rVV10": [1.2, 3.6, 5.0], "rev-vdW-DF2": [1.0, 3.1, 2.9], "optB88-vdW": [0.0, 1.9, 1.7], "spread": [1.2, 1.7, 3.3]}}}, "inhibitor_layers": {"Cu(111)": {"form": "a layer of C₆H₉ from hexyne, held by C–Cu bonds (hexyne → C₆H₉* + ½ H₂)", "molecules_in_the_cell": 4, "molecules_per_nm2": 2.7, "height_Å": 4.5, "bonds_to_the_face": {"C–Cu": {"for_each_molecule": 7.0, "mean_Å": 2.12}}, "share_of_the_face_hidden_from_above": 0.88, "widest_opening_from_above_Å": 2.2, "widest_opening_with_one_missing_Å": 3.4, "energy_of_adding_the_first_eV": {"r²SCAN+rVV10": -0.95, "rev-vdW-DF2": -0.55, "optB88-vdW": -0.5, "spread": "0.45 eV (47%)"}, "loss_by_H₂O": {"equation": "C₆H₉* + H₂O → hexyne + OH*", "doubts": ["Some of these results are doubtful; see the notes after them."], "top_eV": {"r²SCAN+rVV10": 0.21, "rev-vdW-DF2": 0.33, "optB88-vdW": 0.29, "spread": "0.12 eV (57%)"}, "reaction_energy_with_the_by_product_in_the_gas_eV": {"r²SCAN+rVV10": 0.67, "rev-vdW-DF2": 0.56, "optB88-vdW": 0.51, "spread": "0.16 eV (24%)"}, "vibrations": "calculated", "log10_rate_per_molecule_per_second": {"r²SCAN+rVV10": [-1.1, -0.1, 0.2], "rev-vdW-DF2": [-1.7, -1.1, -0.7], "optB88-vdW": [-1.3, -0.7, -0.4], "spread": [0.6, 1.0, 0.9]}, "notes_on_the_results": {"doubts": ["A stretch of its way has no located saddle, and a higher one may lie there.", "The layer is crowded, in that its weakest molecule gains 0.4 eV less than a lone one in r²SCAN+rVV10. Any one molecule's loss can relieve that, so a fast loss may only thin the layer."]}}}, "SiO₂": {"form": "a layer of C₆H₁₁ from hexyne, held by C–O bonds, in place of some of the face's H (hexyne + H* → C₆H₁₁*)", "doubts": ["Some of these results are doubtful; see the notes after them."], "molecules_in_the_cell": 5, "molecules_per_nm2": 3.4, "height_Å": 4.4, "bonds_to_the_face": {"C–O": {"for_each_molecule": 1.0, "mean_Å": 1.39}}, "share_of_the_face_hidden_from_above": 0.94, "widest_opening_from_above_Å": 1.2, "widest_opening_with_one_missing_Å": 4.1, "face's_protons_left_in_the_cell": {"O–H": 1}, "energy_of_adding_the_first_eV": {"r²SCAN+rVV10": -1.68, "rev-vdW-DF2": -1.61, "optB88-vdW": -1.79, "HSE06-D3(BJ)": -1.78, "ωB97M-V": -1.64, "spread": "0.18 eV (11%)"}, "notes_on_the_results": {"doubts": ["By r²SCAN+rVV10 this form wouldn't be taken up in 100 s at 100 Pa and then stay for a second, between 100 and 300 °C, so the layer may not form.", "The layer with a hole lies 0.3 eV above the best packing of as many molecules, and one of its face's atoms is 1.6 Å from its place on the clean face. So the hole may be more reactive than a site that was never filled."]}}}, "precursor_on_a_full_layer": {"Cu(111)": {"note": "These take the layer as given, though r²SCAN+rVV10 doesn't show it to stay at 150 °C.", "cell": "1.48 nm², with 168 atoms in the slab and its layer, 2×2 k-points and a cutoff of 510 eV", "not_searched": ["No attack on the inhibitor was searched, since none of the usual sorts suits it and this precursor."], "whole_molecule": {"shortest_distances_Å": {"its N to an inhibitor's H": 2.61}, "height_of_its_Hf_above_the_undisturbed_layer's_highest_heavy_atom_Å": 3.1, "bader_charge_of_the_bound_molecule_e": 0.01, "binding_energy_eV": {"r²SCAN+rVV10": -0.81, "rev-vdW-DF2": -0.67, "optB88-vdW": -1.03, "spread": "0.36 eV (44%)"}, "vibrations": "estimated", "desorption": {"log10_rate_constant_per_second": {"r²SCAN+rVV10": [12.1, "at once", "at once"], "rev-vdW-DF2": ["at once", "at once", "at once"], "optB88-vdW": [9.5, 11.6, 13.0]}}}, "fastest_reaction_by_r²SCAN+rVV10_at_250_C": {"equation": "Hf(NEtMe)₄ → C₁₂H₃₁HfN₄* + H*, by C–H scission", "doubts": ["Some of these results are doubtful; see the notes after them."], "sort": "scission of one of its C–H bonds", "lengths_at_its_top_Å": {"C–H, parting": 2.04}, "barrier_eV": {"r²SCAN+rVV10": 1.58, "rev-vdW-DF2": 1.61, "optB88-vdW": 1.64, "spread": "0.06 eV (4%)"}, "top_eV": {"r²SCAN+rVV10": 0.77, "rev-vdW-DF2": 0.95, "optB88-vdW": 0.61, "spread": "0.34 eV (44%)"}, "reaction_energy_eV": {"r²SCAN+rVV10": 0.6, "rev-vdW-DF2": 0.76, "optB88-vdW": 0.41, "spread": "0.35 eV (58%)"}, "vibrations": "estimated", "log10_prefactor_per_second_at_250_C": 13.1, "notes_on_the_results": {"doubts": ["By r²SCAN+rVV10 at 250 °C its H could return within a second, so its rate holds only if that H is carried off.", "Its saddle wasn't followed down to the reactants and the products.", "Its product has a HfC₁₂H₃₁N₄ with no bond to the face or the layer. Whether that would stay wasn't calculated.", "The search moved inhibitors by up to 2.0 Å across the face, and the energies include that. No barrier to those moves was calculated, so the layer may block more than this shows."]}}, "log10_rate_of_the_fastest_reaction_per_site_per_second": {"r²SCAN+rVV10": [-12.2, -10.6, -9.5], "rev-vdW-DF2": [-14.3, -12.3, -10.9], "optB88-vdW": [-10.3, -9.0, -8.1], "spread": [4.0, 3.3, 2.8]}, "other_reactions": [{"equation": "Hf(NEtMe)₄ → Hf(NEtMe)₃* + NEtMe*", "doubts": ["Some of these results are doubtful; see the notes after them."], "r²SCAN+rVV10": {"top_eV": 2.04, "reaction_energy_eV": 1.09}, "notes_on_the_results": {"doubts": ["At 250 °C its product mostly falls back.", "Its saddle wasn't followed down to the reactants and the products."]}}]}, "SiO₂": "It wasn't calculated, since this layer isn't shown to stay at any of these temperatures, by any of the methods."}, "precursor_on_a_layer_with_one_molecule_missing": {"Cu(111)": {"note": "These take the layer as given, though r²SCAN+rVV10 doesn't show it to stay at 150 °C.", "cell": "1.48 nm², with 153 atoms in the slab and its layer, 2×2 k-points and a cutoff of 510 eV", "not_searched": ["No attack on the inhibitor was searched, since none of the usual sorts suits it and this precursor."], "whole_molecule": {"shortest_distances_Å": {"its H to the face's Cu": 2.54}, "height_of_its_Hf_above_the_undisturbed_layer's_highest_heavy_atom_Å": 2.8, "bader_charge_of_the_bound_molecule_e": -0.01, "binding_energy_eV": {"r²SCAN+rVV10": -1.08, "rev-vdW-DF2": -0.91, "optB88-vdW": -1.31, "spread": "0.40 eV (37%)"}, "vibrations": "estimated", "desorption": {"log10_prefactor_per_second_at_250_C": 20.4, "log10_rate_constant_per_second": {"r²SCAN+rVV10": [8.9, 11.1, 12.6], "rev-vdW-DF2": [10.9, 12.8, "at once"], "optB88-vdW": [6.1, 8.9, 10.7], "spread": [4.8, 3.9, null]}}}, "fastest_reaction_by_r²SCAN+rVV10_at_250_C": {"equation": "Hf(NEtMe)₄ → C₁₂H₃₁HfN₄* + H*, by C–H scission", "doubts": ["Some of these results are doubtful; see the notes after them."], "sort": "scission of one of its C–H bonds", "lengths_at_its_top_Å": {"C–H, parting": 2.07}, "barrier_eV": {"r²SCAN+rVV10": 1.23, "rev-vdW-DF2": 1.29, "optB88-vdW": 1.35, "spread": "0.12 eV (10%)"}, "top_eV": {"r²SCAN+rVV10": 0.15, "rev-vdW-DF2": 0.38, "optB88-vdW": 0.04, "spread": "0.34 eV (227%)"}, "reaction_energy_eV": {"r²SCAN+rVV10": 0.04, "rev-vdW-DF2": 0.23, "optB88-vdW": -0.09, "spread": "0.32 eV"}, "vibrations": "estimated", "log10_prefactor_per_second_at_250_C": 13.5, "notes_on_the_results": {"doubts": ["By r²SCAN+rVV10 at 250 °C its H could return within a second, so its rate holds only if that H is carried off.", "Its product has a HfC₁₂H₃₁N₄ with no bond to the face or the layer. Whether that would stay wasn't calculated.", "The search moved inhibitors by up to 2.5 Å across the face, and the energies include that. No barrier to those moves was calculated, so the layer may block more than this shows."]}}, "log10_rate_of_the_fastest_reaction_per_site_per_second": {"r²SCAN+rVV10": [-4.4, -4.2, -4.0], "rev-vdW-DF2": [-7.1, -6.4, -5.8], "optB88-vdW": [-3.1, -3.1, -3.1], "spread": [4.0, 3.3, 2.7]}, "other_reactions": [{"equation": "Hf(NEtMe)₄ → Hf(NEtMe)₃* + NEtMe*", "doubts": ["Some of these results are doubtful; see the notes after them."], "r²SCAN+rVV10": {"top_eV": 1.1, "reaction_energy_eV": 0.4}, "notes_on_the_results": {"doubts": ["At 250 °C its product mostly falls back.", "The search moved inhibitors by up to 2.1 Å across the face, and the energies include that. No barrier to those moves was calculated, so the layer may block more than this shows."]}}]}, "SiO₂": "It wasn't calculated, since this layer isn't shown to stay at any of these temperatures, by any of the methods."}, "comparison": {"about": "These are calculated steps on ideal slabs, and no forecast of whether or where a film grows, even where the methods agree. A rule that we built on such steps called 22 of 50 published cases of selective deposition rightly (44%), where always saying “no selectivity” gets 25. What follows comes from the same states as the rates above. The precursor's uptake is how often an empty site gains it for at least a second. Where the bound molecule stays that long, every collision is assumed to count, less any that a calculated saddle before that state turns back. Otherwise it's the collisions times the chance of its likeliest reaction that leaves its central atom there. It has a range where a product can fall back or carry that atom off, or where the whole molecule, if it ignored its neighbours, would fill most sites but leaves within a second, as the further step that uses that state up takes a second or no time. Where r²SCAN+rVV10 has a by-product leave within that second, its calculated exit is the further step, and gives no range. By our own criterion the inhibitor stays where a lone molecule takes the layer's form within 100 s at 100 Pa, and then can't return to the gas within a second. A form that loses an H to a metal, or an acidic one to a bare metallic nitride's N or a metal's adsorbed O (whose hop to the metal is assumed), stays instead unless it's over 0.2 eV uphill in free energy, with that H adsorbed or gone as H₂ at 0.1 Pa, and always where we lack the H's energy. The layer is then taken to be complete, unless heat removes one of its molecules, or takes one over the top of a scission on a metal (other than a β hydrogen's), within a second, which may only thin it, and the precursor then has no rate. Nor has it where a form that wouldn't last crosses such a top, or loses one of two fragments other than H, sooner than it returns to the gas. Otherwise, where no form stays the surface is taken to be clean, though a few molecules may still break there, and where only another form does, whose layer wasn't calculated, the precursor has no rate. A layer is full by our own cut-off on what a further molecule gains, and a missing molecule's site is as it was before the inhibitor came. Further bonds, cross-links and reactions of a molecule's leftover ligands are left out, and only a few sorts of loss were searched. A form that has given off a by-product is assumed not to return, though on a hydroxylated oxide it might, by taking a neighbouring OH's proton.", "the_inhibitor's_fate": {"Cu(111)": {"note": "These leave out its decomposition, which has no calculated rate.", "r²SCAN+rVV10": ["stays in another form", "stays unless it decomposes", "stays unless it decomposes"], "rev-vdW-DF2": ["stays but may not fill its layer", "stays but may not fill its layer", "stays only if its by-product can't return"], "optB88-vdW": ["stays but may not fill its layer", "stays only if its by-product can't return", "stays only if its by-product can't return"]}, "SiO₂": {"r²SCAN+rVV10": ["reacts too slowly to stay", "reacts too slowly to stay", "reacts too slowly to stay"], "rev-vdW-DF2": ["reacts too slowly to stay", "reacts too slowly to stay", "reacts too slowly to stay"], "optB88-vdW": ["reacts too slowly to stay", "reacts too slowly to stay", "reacts too slowly to stay"], "HSE06-D3(BJ)": ["reacts too slowly to stay", "reacts too slowly to stay", "reacts too slowly to stay"], "ωB97M-V": ["reacts too slowly to stay", "reacts too slowly to stay", "reacts too slowly to stay"]}}, "log10_of_the_precursor's_uptake_on_Cu(111)_over_that_on_SiO₂": {"without the inhibitor": {"r²SCAN+rVV10": [0.0, 0.0, 0.0], "rev-vdW-DF2": [0.0, -0.4, -1.5], "optB88-vdW": [0.0, 0.0, -0.3], "spread": [0.0, 0.4, 1.5]}}, "at_250_C": {"the inhibitor": "By r²SCAN+rVV10, on Cu(111) the inhibitor stays unless it decomposes, and on SiO₂ it reacts too slowly to stay. On Cu(111) the layer's form lasts only if the H that it loses is carried off. On Cu(111) H₂O removes a better-held molecule of the layer in very roughly 10^0 s (C₆H₉* + H₂O → hexyne + OH*, +0.7 eV), which may only thin it, as it's crowded. What that leaves can differ from the calculated gap. On Cu(111) no rate is given for the layer's loss by heat.", "without the inhibitor": "By r²SCAN+rVV10, on Cu(111) the precursor is taken up by reacting (Hf(NEtMe)₄ → C₁₂H₃₁HfN₄* + H*, by C–H scission), at about 10^4 s⁻¹. On Cu(111) that holds only if the H that it loses doesn't return. On SiO₂ the precursor is taken up by reacting (O–H* + Hf(NEtMe)₄ → O–Hf(NEtMe)₃* + HNEtMe, with further changes of bonds), at about 10^4 s⁻¹. On SiO₂ DFT didn't search for a barrier on the way to that path's start, so the rate may be too high. Its calculated uptake is within tenfold on the two by all 3 methods. It's over 1 s⁻¹ on both by all 3 methods."}}, "run_times": {"about": "Measured hours of all the calculations that this pair draws on, most of which other records share. A card is a GPU.", "programs": ["dft", "dft", "PET-MAD-S 1.6.0", "dft-python", "simple-dftd3 1.7"], "r²SCAN+rVV10": {"core_hours": 1932.48}, "rev-vdW-DF2": {"core_hours": 206.56}, "optB88-vdW": {"core_hours": 182.92}, "HSE06-D3(BJ)": {"core_hours": 1.21, "card_hours": 0.1}, "ωB97M-V": {"core_hours": 5.78, "card_hours": 0.19}, "searches, and other runs": {"core_hours": 516.85, "card_hours": 0.23}}}